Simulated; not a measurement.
{"formula": "Cs4Mg3H10", "space_group": "Cmce", "property": "point defect", "of": {"defect": "Sr on Cs's site", "site": ["Cs", "8f", 0, 0.0464, 0.3609]}, "method": {"name": "HSE06 supercell at one k-point, with the atoms held where r²SCAN left them after a search in PBEsol, and corrected for its size", "program": "VASP 6.6.1, with our DFT code for the band gap and the permittivities, and pydefect 0.10.1 for the correction"}, "notes": ["Charges from +1 to −1 were calculated, in a supercell of 102 atoms whose images lie 11.9 Å apart. There, at one mean-value k-point, away from Γ, VASP relaxed twelve defect structures with PBEsol, and then, with r²SCAN, the best at each charge that the defect held. A relaxation stops, often at its first step in the second functional, once it is predicted to gain under 4 meV more in the first or 8 meV in the second, and that gain is counted. One that runs out of steps may have up to 50 meV left. The size correction (after Kumagai and Oba) uses a static permittivity of 7.1 to 9.8 by axis. Of two sites it is on the one that is lowest at a charge of +1, by 0.33 eV in PBEsol. Its other charges were started only there, and on another site its levels may differ.", "Only the nearest neighbours are listed, so longer bonds may be left out.", "The remaining notes are on the crystal's structure and ground state.", "The measured crystal that matches it was made under high pressure, and may be only metastable at normal pressure.", "The gap in r²SCAN is typically 20 to 30% too narrow, by our tests."], "caution": "Some of these results are doubtful; see the notes after them.", "structure": {"cell": {"a": 6.236, "b": 14.729, "c": 13.708}, "sites": [["Cs", "8f", 0, 0.0464, 0.3609], ["Cs", "8f", 0, 0.2459, 0.1056], ["Mg", "4a", 0, 0, 0], ["Mg", "8f", 0, 0.1168, 0.8441], ["H", "8e", 0.25, 0.3918, 0.25], ["H", "8f", 0, 0.0235, 0.1416], ["H", "8f", 0, 0.2553, 0.3535], ["H", "16g", 0.2056, 0.0945, 0.9603]], "relaxed_in": "r²SCAN", "starting_structure": "a measured one, of the deuterated compound, from the Crystallography Open Database"}, "values": {"host_band_gap_eV": 4.27, "stable_charges": [1, 0], "further_charges_may_be_stable": true, "transition_levels": [{"charges": "+1/0", "above_valence_band_eV": null, "below_conduction_band_eV": null}]}, "ground_state": {"method": "r²SCAN", "program": "our DFT code", "energy_above_hull_meV_per_atom": 0, "magnetic_order": "none"}, "notes_on_the_results": {"notes": ["VASP then ran HSE06 on four of the defect's structures and on the perfect cell, with the atoms held. Those are the states that were stable in r²SCAN or might become so, and the hybrid hasn't tested any other charge. The valence-band top is the perfect cell's highest level, moved by r²SCAN's step from its k-point to the true top, and the gap of 4.3 eV is HSE06's by our DFT code.", "As the Fermi level rises through the gap, the defect's charge goes from +1 to 0. (+1/0) isn't settled: at a charge of 0, the study in r²SCAN, with self-interaction taken out, traps its electron, and the hybrid binds it less than that study does, and by under 0.6 eV if at all, on a structure from that study. Whatever that state's energy, the charges +1 and −1 cross 4.02 eV above the valence-band top and 0.25 eV below the conduction-band bottom, so the donor level is at least that deep. It isn't known whether the defect can turn negative.", "Counting from the valence-band top, the study from r²SCAN's energies, in the same gap, has (+1/0) at 3.44 eV. That study's energy at a charge of 0 isn't plain r²SCAN's, whose self-interaction tends to spread a carrier. The trapped electron's energy is taken from its orbital, as calculated in the same structure without that carrier. Not all of that study's levels are settled.", "At a charge of +1, it has 9 H at 2.51 to 3.02 Å, where Cs had 10 H at 3.02 to 3.15 Å (of which 1 H is now 3.38 Å away), and lies 0.5 Å off the site.", "With self-interaction taken out, the study in r²SCAN traps an electron 0.83 eV from the conduction-band bottom, at a charge of 0. Methods can differ by half an eV or more on such a carrier, even on one structure.", "At a charge of −1 the extra electrons spread widely from each of the search's usual starting structures that settled in PBEsol, whose conduction band lies too low. So four distorted starting structures were relaxed again at a k-point where that band lies 0.29 eV higher. The lowest structure that kept those electrons localised was relaxed in r²SCAN at the usual k-point, and kept them there too.", "These further numbers aren't settled. A state at a charge of 0 isn't counted, since a carrier is bound less than in r²SCAN with its self-interaction taken out. If it is counted, then by HSE06's own states, at +1, 0 and −1, (+1/0) lies 0.53 eV below the conduction-band bottom.", "No starting structure put a second electron into the first one's distortion, so a state with two may lie lower than any here, which would deepen its level or add one.", "HSE06 often makes so wide a gap too narrow, by a few tenths of an eV or, in the widest, by over 2 eV, so levels may lie further from one edge or both than is given, and one just inside the true gap may be missed."], "on_the_method": {"known_error": "Twenty donors' levels were 0.13 eV from measured ones on average, but the eight deeper than 0.1 eV were 0.3 off and the worst 1.2."}}, "run_times": {"this_property": ["Our DFT code, r²SCAN single point (34 atoms, 16 k-points): 19 s on 4 vCPUs (Intel Xeon).", "Our DFT code, HSE06 single point with band energies (34 atoms, 12 k-points, bands at 2 k-points): 2.5 min on 16 vCPUs (AMD EPYC).", "Our DFT code, r²SCAN single point with band energies (34 atoms, 40 k-points, bands at 4 k-points): 7 s on 16 vCPUs (AMD EPYC).", "Our DFT code, r²SCAN DFPT Γ-point phonons, permittivity and Born charges with their ground state (34 atoms, 16 k-points, further k-points of its own for the field's response): 74 s on 16 vCPUs (AMD EPYC).", "pydefect, finite-size charge corrections, 20 runs: 2 to 4 s each on 4 vCPUs (AMD EPYC), summing to 53 s.", "Its runs, timed or not, include those on the perfect crystal, and the semilocal search for the defect's structures."]}}